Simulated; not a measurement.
{"series": "Exchange of hydroxide, oxide or water for C₃H₄O₄, to give Zr(IV) with n × malonate, at a net charge of 0", "what_changes": "the number of ligands, n", "about": "These values are gathered from the members' own records, and the series may have further members that aren't given here. A pair of members is compared in the methods that have both. The methods disagree on it if two put it in opposite orders, each by more than any stated margin, and it's otherwise too close to tell if one is within that margin. Signs are counted likewise. A percentage is null where the mean size is within the margin. Agreement between methods doesn't show that they're right.", "quantities": [{"quantity": "log₁₀ K of exchange, with 12 outer waters", "methods_and_checks": ["Single points in def2-TZVPD and SMD water, with any CCSD(T) in a local approximation (DLPNO) and near its basis limit, on B3LYP-D4's structures and vibrations of the lowest forms that a learned potential proposed, at 25 °C. Any CCSD(T) has ωB97M-V's outer waters. All methods share their arrangements, which scatter by about 6 kJ/mol a solute, so small differences between members may be chance. We found too few measured constants of this sort to check it. As a rough guide, this is the check of our binding constants. Against 553 binding constants that were measured, or follow from measured constants, ωB97M-V's values with 12 outer waters were 2.5 powers of ten off on average (50% of their mean size), with a mean error of +1.8."], "members": [{"member": "n = 1", "note": "[Zr(OH)₄(H₂O)₂] + C₃H₄O₄ ⇌ [Zr(C₃H₂O₄)(OH)₂(H₂O)₄].", "ωB97M-V": 10.1, "PBE0-D3(BJ)": 7.0, "r²SCAN-D4": 8.3}, {"member": "n = 2", "note": "[Zr(C₃H₂O₄)(OH)₂(H₂O)₄] + C₃H₄O₄ ⇌ [Zr(C₃H₂O₄)₂(H₂O)₄] + 2 H₂O.", "ωB97M-V": 8.1, "PBE0-D3(BJ)": 8.0, "r²SCAN-D4": 7.1}], "agreement": {"margin": 0.5, "all methods": {"on_each_member's_sign": {"agree": 2, "disagree": 0}, "on_each_pair's_order": {"agree": 0, "disagree": 1}}, "PBE0-D3(BJ) against ωB97M-V": {"on_each_member's_sign": {"agree": 2, "disagree": 0}, "on_each_pair's_order": {"agree": 0, "disagree": 1}, "mean_difference": -1.6, "mean_absolute_difference_as_percent_of_the_mean_size": 17.6, "mean_absolute_difference_in_changes_between_members_as_percent_of_their_mean_size": 150.0}, "r²SCAN-D4 against ωB97M-V": {"on_each_member's_sign": {"agree": 2, "disagree": 0}, "on_each_pair's_order": {"agree": 1, "disagree": 0}, "mean_difference": -1.4, "mean_absolute_difference_as_percent_of_the_mean_size": 15.4, "mean_absolute_difference_in_changes_between_members_as_percent_of_their_mean_size": 40.0}}}, {"quantity": "log₁₀ K of exchange, with no outer waters", "methods_and_checks": ["Single points in def2-TZVPD and SMD water, with any CCSD(T) in a local approximation (DLPNO) and near its basis limit, on B3LYP-D4's structures and vibrations of the lowest forms that a learned potential proposed, at 25 °C. Each species' form was chosen by ωB97M-V, allowing for outer waters, and so needn't be its lowest without them, or in another method. We found too few measured constants of this sort to check it. As a rough guide, this is the check of our binding constants. Against 553 binding constants that were measured, or follow from measured constants, ωB97M-V's values with no outer waters were 9.3 powers of ten off on average (185% of their mean size), with a mean error of +9.3."], "members": [{"member": "n = 1", "note": "[Zr(OH)₄(H₂O)₂] + C₃H₄O₄ ⇌ [Zr(C₃H₂O₄)(OH)₂(H₂O)₃] + H₂O.", "ωB97M-V": 8.9, "PBE0-D3(BJ)": 8.8, "r²SCAN-D4": 9.2, "LC-ωPBE-D3(BJ)": 9.0, "CCSD(T)": 9.1}, {"member": "n = 2", "note": "[Zr(C₃H₂O₄)(OH)₂(H₂O)₃] + C₃H₄O₄ ⇌ [Zr(C₃H₂O₄)₂(H₂O)₄] + H₂O.", "ωB97M-V": 5.3, "PBE0-D3(BJ)": 4.6, "r²SCAN-D4": 5.0, "LC-ωPBE-D3(BJ)": 5.3}], "agreement": {"margin": 0.5, "all methods": {"on_each_member's_sign": {"agree": 2, "disagree": 0}, "on_each_pair's_order": {"agree": 1, "disagree": 0}}, "PBE0-D3(BJ) against ωB97M-V": {"on_each_member's_sign": {"agree": 2, "disagree": 0}, "on_each_pair's_order": {"agree": 1, "disagree": 0}, "mean_difference": -0.4, "mean_absolute_difference_as_percent_of_the_mean_size": 5.6, "mean_absolute_difference_in_changes_between_members_as_percent_of_their_mean_size": 16.7}, "r²SCAN-D4 against ωB97M-V": {"on_each_member's_sign": {"agree": 2, "disagree": 0}, "on_each_pair's_order": {"agree": 1, "disagree": 0}, "mean_difference": 0.0, "mean_absolute_difference_as_percent_of_the_mean_size": 4.2, "mean_absolute_difference_in_changes_between_members_as_percent_of_their_mean_size": 16.7}, "LC-ωPBE-D3(BJ) against ωB97M-V": {"on_each_member's_sign": {"agree": 2, "disagree": 0}, "on_each_pair's_order": {"agree": 1, "disagree": 0}, "mean_difference": 0.05, "mean_absolute_difference_as_percent_of_the_mean_size": 0.7, "mean_absolute_difference_in_changes_between_members_as_percent_of_their_mean_size": 2.8}}}, {"quantity": "the product's shortest bond from the centre to that ligand, in Å", "methods_and_checks": ["B3LYP-D4 in C-PCM water, with no outer waters. Each species' form was chosen by ωB97M-V, allowing for outer waters, and so needn't be its lowest without them, or in another method."], "members": [{"member": "n = 1", "note": "In [Zr(C₃H₂O₄)(OH)₂(H₂O)₃].", "B3LYP-D4": 2.148}, {"member": "n = 2", "note": "In [Zr(C₃H₂O₄)₂(H₂O)₄].", "B3LYP-D4": 2.105}]}]}